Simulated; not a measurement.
{"formula": "Cs2Cu3ZrF12", "space_group": "R-3m", "property": "surface energy and band edges", "of": {"face": "(0 0 0 1)", "terminations": ["Cs, with 3 F at 0.17 Å beneath it as cut", "3 F, with 3 Cu at 0.27 Å beneath it as cut"]}, "method": {"name": "r²SCAN on a slab, with HSE06 for the band edges that are marked so", "program": "dft", "known_error": "Magnets with a gap are untested, and on ten faces of other crystals ionisation energies were on average 0.8 eV too low in r²SCAN and 0.4 eV off in HSE06, and up to 1.7 and 1.1 too low."}, "notes": ["The slab was started in the crystal's magnetic order, and no other was tried at the face.", "The band edges are the crystal's own, and leave out the face's states in the gap, which either side may hold.", "The moments are sizes, for each element's outermost atoms, however deep those lie. Each is within a sphere whose radius is about 0.4 of its atom's shortest bond, so a change in that bond at the face changes the value by that alone.", "The cut breaks 13.6 Cs–F (3.12 to 3.49 Å) and 6.8 Cu–F (2.34 to 2.35 Å) bonds per nm², for the two new faces together.", "The slab's two sides differ, so its energy and stress are their means, and any pair of numbers is in the order of the terminations.", "The slab's atoms weren't shaken in DFT, so any distortion that orders the orbitals at the face may have been missed. In our tests with a U on six faces whose ions have a choice of orbitals, shaking lowered two surface energies, by 12 and 23%.", "The slab is bare and stoichiometric. A learned potential (PET-OMat) chose its cut and starting positions, from which r²SCAN relaxed it, with its middle held. A reconstruction may have been missed.", "The remaining notes are on the crystal's structure and ground state.", "r²SCAN can choose the wrong magnetic order, or give one to a crystal that really has none."], "caution": "The crystal's structure or ground state is in some doubt; see the notes after the results.", "values": {"mean_surface_energy_J_per_m2": 0.19, "ionisation_energy_eV": [6.07, 6.37], "electron_affinity_eV": [4.8, 5.1], "ionisation_energy_hse06_eV": [8.02, 8.2], "electron_affinity_hse06_eV": [3.31, 3.49], "empty_surface_states_below_conduction_bottom_eV": 0.29, "mean_tensile_surface_stress_averaged_over_directions_N_per_m": 0.1, "outer_atoms_move_out_from_slab_middle_A": [{"Cs": -0.66}, {"F": -0.02}], "moment_within_spheres_of_topmost_atoms_μB": [{"Cu": 0.75}, {"Cu": 0.74}], "their_moment_within_spheres_in_the_crystal_μB": [{"Cu": 0.75}, {"Cu": 0.75}]}, "structure": {"cell": {"a": 7.138, "c": 20.57}, "sites": [["Cs", "6c", 0, 0, 0.396], ["Cu", "9d", 0.5, 0, 0.5], ["Zr", "3a", 0, 0, 0], ["F", "18h", 0.1299, 0.8701, 0.18], ["F", "18h", 0.1357, 0.8643, 0.9457]], "relaxed_in": "r²SCAN", "starting_structure": "a measured one from the Crystallography Open Database", "slab": {"atoms": 54, "thickness_A": 20.6, "surface_cell": {"a": 7.13, "b": 7.14, "gamma": 120.0}}}, "ground_state": {"method": "r²SCAN", "program": "dft", "energy_above_hull_meV_per_atom": 3, "magnetic_order": "ferrimagnetic", "kind_of_order_is_decided_in_this_method": false}, "notes_on_the_results": {"notes": ["The remaining notes are on the crystal's structure and ground state.", "The magnetic order is undecided, since the lowest states are too close to rank with confidence.", "The gap depends on the order: in r²SCAN and on the same k-points, another state, with opposed spins and no net moment, has a gap that is 0.17 eV wider.", "A non-collinear magnetic order, of which none was calculated, is likely to be lower.", "In its magnetic order, a distortion shifts atoms by up to 0.02 Å, which is averaged out in the structure that is given.", "Without a U, the gap in r²SCAN of a compound with moments on an open d shell can be several times too narrow."]}, "run_times": {"this_property": ["The learned potential PET-OMat, first guess at the structure, which DFT may not use (18 atoms): 12 s on 4 vCPUs (Intel Xeon).", "The learned potential PET-OMat, screening and relaxations of candidate slabs, 3 runs (at most 96 atoms): from 2.3 min (1 face) to 8.6 min (12 faces) on 16 vCPUs, summing to 13 min.", "r²SCAN single point, 13 runs (spin-polarised): from 26 s (18 atoms, 66 k-points) to 27 min (90 atoms, 40 k-points, cell with vacuum) on 16 vCPUs (Intel Xeon), summing to 79 min.", "r²SCAN single point, 2 runs (18 atoms, spin-polarised): 52 s (36 k-points) and 58 s (48 k-points) on 4 vCPUs (Intel Xeon).", "r²SCAN single point (144 atoms, 32 k-points, spin-polarised, cell with vacuum): 33 min on 32 vCPUs (Intel Xeon).", "r²SCAN relaxation in a fixed cell, 2 runs (spin-polarised, cell with vacuum, 5 steps): 1.7 min (36 atoms, 9 k-points) and 2.5 min (54 atoms, 16 k-points) on 16 vCPUs (Intel Xeon).", "r²SCAN single point with band energies (54 atoms, 16 k-points, bands at 13 k-points, spin-polarised, cell with vacuum): 3.4 min on 16 vCPUs (Intel Xeon).", "r²SCAN single point with band energies (18 atoms, 3×3×3 k-mesh, bands at 1 k-point, spin-polarised): 34 s on 4 vCPUs (Intel Xeon).", "HSE06 single point with band energies (18 atoms, 3×3×3 k-mesh, bands at 3 k-points, spin-polarised): 95 s on 16 vCPUs (Intel Xeon).", "HSE06 single point (36 atoms, 9 k-points, spin-polarised, cell with vacuum): 3.8 min on 16 vCPUs (Intel Xeon).", "Together these used 46 vCPU-hours.", "These runs were for 4 cuts of its faces together."]}}